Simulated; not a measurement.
{"formula": "Ag4SeF", "space_group": "P2_1/m", "property": "optical response and colour of a metal", "method": {"name": "r²SCAN", "program": "dft", "known_error": "In our tests on 21 metals, its reflectance near 633 nm missed the measured one by 4 percentage points in the median, but by 19 to 28 in copper, TiN and AuAl₂, and in an earlier test by 38 in VN."}, "notes": ["The spectrum is that of independent particles, without local fields or spin–orbit coupling. The free electrons' damping isn't calculated, but taken as 0.1 eV. The transitions between bands are smeared by 0.1 eV, and their lifetimes, which would smooth peaks and dips, are left out.", "A reflectance is a flat surface's at normal incidence, and the colour is that of its mirror reflection in daylight. They and ε are means over polarisations. The film is free-standing and has that mean ε, and the sunlight is AM1.5G. The sphere is far smaller than the wavelength, and a value for a range is a mean over photon energy.", "r²SCAN puts the filled d bands of Ag too high, so any transitions from them begin too low, in a true metal by some tenths of an eV.", "The lowest plasmon is taken as the first energy at which ε₁ rises through zero with an ε₂ under 2, or under 5 if that zero is sharp."], "structure": {"cell": {"a": 6.05, "b": 6.163, "c": 6.821, "beta": 116.02}, "sites": [["Ag", "2e", 0.1034, 0.25, 0.3546], ["Ag", "2e", 0.875, 0.25, 0.6342], ["Ag", "4f", 0.3199, 0.0207, 0.7636], ["Se", "2e", 0.7353, 0.25, 0.9415], ["F", "2e", 0.4643, 0.25, 0.3447]], "relaxed_in": "r²SCAN", "starting_structure": "a calculated one from the Alexandria database"}, "values": {"unscreened_plasma_energy_of_free_electrons_eV": 2.38, "least_unscreened_plasma_energy_over_polarisations_eV": 1.57, "polarisation_of_plasmon_and_onset": "in the direction in which the crystal conducts best", "lowest_plasmon_eV": null, "interband_onset_eV": null, "reflectance_percent": {"450 nm": 30, "550 nm": 31, "633 nm": 33, "650 nm": 33}, "permittivity_at_633_nm": {"ε1": 5.7, "ε2": 8.1}, "interband_ε2": {"0.5 eV": 5.5, "0.75 eV": 7.4, "1 eV": 7.1, "1.25 eV": 5.2, "1.5 eV": 6.9, "2 eV": 8.0, "3 eV": 6.9, "5 eV": 4.7}, "colour_CIELAB": {"L*": 63, "a*": 2, "b*": 1, "C*": 2}, "sunlight_absorbed_by_an_opaque_piece_percent": 68, "daylight_through_a_10_nm_film_percent": 50, "width_of_hyperbolic_range_eV": 0.05, "absorption_of_a_small_sphere_in_water_um2_per_um3": {"400 to 700 nm": 15, "700 to 1350 nm": 6.7}, "mean_interband_ε2_from_800_to_2500_nm": 6.4}, "ground_state": {"method": "r²SCAN", "program": "dft", "energy_above_hull_meV_per_atom": 65, "magnetic_order": "none"}, "notes_on_the_results": {"notes": ["The free electrons' plasma energy is 2.38 eV (2.8 at 45° from c, 2.6 along b and 1.6 at 19° from a). The plasmon is given for light polarised in the direction in which the crystal conducts best. That polarisation's ε₁ first rises through zero at 0.70 eV, but with an ε₂ of 10 that is too damped to count as a plasmon. That polarisation has no plasmon up to 23 eV.", "Up to 8 eV, the mean ε₂ of the transitions between bands has local peaks of 8.0 at 0.8 eV and 8.2 at 1.8 eV. For light polarised in the direction in which the crystal conducts best, the ε₂ of the transitions between bands is already over 1 at 0.3 eV, the lowest energy that is looked at, so no onset is given.", "At 633 nm, by axis, ε is 4.7 + 12i at 37° from c, 4.7 + 7.8i along b and 7.7 + 5.0i at 11° from a. Depending on the polarisation, the reflectance runs from 27 to 39%, a contrast of 12 points.", "The absorption of a small sphere of it in water has no strong, clear peak between 0.5 and 5 eV, but rises to 52 μm² per μm³ by 5 eV. The sphere's plasmon needs ε₁ near −3.5 and a small ε₂.", "From 0.55 eV to 0.60 eV the crystal is hyperbolic: ε₁ is negative for one polarisation and positive for another, and in both larger in size than ε₂. The loss matters least at 0.58 eV, where ε is −8.7 + 7.7i along b and 8.5 + 7.6i at 12° from a. Its lower end is set by the positive ε₁, and just beyond it ε is 7.4 + 7.4i at 13° from a. Its upper end is set by the negative ε₁, and just beyond it ε is −6.8 + 7.1i along b."]}, "run_times": {"this_property": ["r²SCAN single point with independent-particle optics (12 atoms, 264 k-points, 167 bands, k·p interpolation between the k-points): 36 s on 16 vCPUs (AMD EPYC)."]}}